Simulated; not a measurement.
{"film": "amorphous In–Ga–Zn oxide (In:Ga:Zn = 4:1:1)", "defect": "an oxygen vacancy", "method": "Plane-wave PAW DFT in VASP 6.6.1, with the potentials In_d, Ga_d_GW, Zn, O and H, at 450 eV, in a periodic amorphous cell of about 72 metal atoms, made self-consistent at the one k-point (¼, ¼, ¼). Each run begins with a rough one in PBEsol, which in a charged cell gives a BRMIX warning, as it starts from neutral atoms. Every run is a single point at a structure that r²SCAN relaxed in our DFT code, in a cell that a learned potential had quenched. A defect's structure is a minimum from a search about one site. It needn't be the lowest there, nor its charge the stable one. The cell has one defect for about 100 O, and a uniform background cancels any charge. Its O are matched to the perfect film's by the least movement, which also names any vacant site, and a distance from the defect is from the nearest of that site and its H. r²SCAN and LAK are meta-GGAs, and HSE06 is a screened hybrid. A quadrupole coupling, as NMR sees it, is C_Q = eQV_zz/h, where V_zz is the largest principal value in size of the electric field gradient at the nucleus, with the atoms at rest and no spin. η is that tensor's asymmetry, from 0 to 1, and near 1 the sign of C_Q means little. Q is 2.85783 for ²H, −25.58 for ¹⁷O, 772 for ¹¹⁵In, 107 for ⁷¹Ga and 122 for ⁶⁷Zn, in mb (Pyykkö, Mol. Phys. 116, 1328, 2018), the last good to 8%. The cores are frozen, so their polarisation is left out. The atoms described are any H, any hydroxyl's O, the nearest metal to any H on metal and, where electrons are trapped, the nearby metal or pair of metals whose spheres gain most s electrons in r²SCAN. Beside an H, those must also match the metals that hold the electrons in our DFT code. If that leaves no O or no metal, the most changed one is added, which is that within 4 Å whose 1s level the defect moves most, up or down. In, Ga and Zn count as bonded to O within 2.65, 2.35 and 2.5 Å, and to H within 2.45, 2.2 and 2.25, and H to O within 1.3.", "film's_making": "The film is modelled by 7 cubic, periodic and stoichiometric cells of 174 atoms, with no surface and no hydrogen of their own. A learned potential cooled each from a melt, at 10 K/ps from 1,900 to 700 K, at no pressure. 1 more of this film's cells was dropped for beginning to crystallise. r²SCAN relaxed the cells to zero pressure, though a cube keeps a shear stress of about 1 GPa, and aged them: it put a vacancy (neutral, and +2) or a proton at each O, or a hydride beside each metal atom, relaxed, undid that and relaxed again, and kept any form that was over 0.04 eV lower with no O–O or metal–metal bond. A wider search can still find lower ones. A sputtered or ALD film isn't made so, and its structure may differ.", "known_errors": "Against PySCF's r²SCAN with all electrons in 11 small molecules, the gradients at In, Ga and Zn were on average 10 to 12% too small with the usual potentials, and 2 to 4% with semicore ones, which free the next s and p shells. With either they were about 4% too small at O, and 3% too large at H. In four cells of amorphous InGaZnO₄, semicore potentials raised In's by 10%, Ga's by 9% and Zn's by 4%. No value here is corrected for that. In five defects' cells with the usual potentials, a cutoff of 600 eV or four k-points moved an element's in r²SCAN by under 1% on average. No larger cell was tried, and no second code has repeated a film.", "lab_check": "Against seven measured couplings of Zn, Ga and O in crystalline oxides and hydroxides, r²SCAN's median miss was 20%, which misses our bar of 15%, LAK's 20% and HSE06's 18%. r²SCAN's were 20 to 26% too small at three Ga, 43% at the one Zn, and up to 17% too large at three O. With semicore potentials, which we tried afterwards, its median miss was 18%. We found none at In or H, or in a film.", "series": "Quadrupole couplings: oxygen vacancies in amorphous In–Ga–Zn oxide (In:Ga:Zn = 4:1:1)", "cell": {"name": "cell 2, site 130", "atoms_with_no_defect": "In48 Ga12 Zn12 O102", "side_Å": 13.23, "film's_density_g/cm³": 6.37}, "charge": "+2", "metals_about_the_vacant_site_in_the_perfect_film": "In3Zn", "atoms_within_4_Å_of_the_defect_or_described_below,_by_their_numbers_in_this_cell,_xyz_in_Å": "the vacant site: 0.00 0.00 0.00; In 16: -1.40 -1.75 -0.22; O 142: 2.33 -0.12 0.35; In 28: -1.61 1.53 0.81; In 37: 1.75 0.39 -1.63; O 132: 0.21 2.17 1.34; Zn 64: 1.44 -1.53 1.69; O 95: -2.73 -0.17 0.26; O 139: -0.57 -2.09 1.77; O 108: -1.61 -0.98 -2.16; O 112: -1.53 2.05 -1.38; O 168: 0.92 -0.37 3.14; O 147: -0.24 -3.33 -0.92; O 72: 2.01 -1.66 -2.32; O 128: 2.64 2.21 -0.70; O 97: -2.13 0.51 2.80; O 155: 0.80 1.27 -3.27; Ga 54: 1.55 -3.07 -1.16; O 131: 2.43 -2.70 0.40; In 9: 1.07 3.55 0.08; In 26: -2.99 0.64 -2.12; In 20: 1.29 1.61 3.17; Ga 51: 3.54 1.32 0.85; In 0: -0.92 -0.98 3.74", "about_this_form": ["The film doesn't go back once this defect is undone, so its changes include a lasting rearrangement."], "nuclei": [{"nucleus": "¹⁷O of atom 95", "is": "the most changed O within 4 Å", "neighbours_(and_how_many_O_each_metal_has)": "In at 2.10 Å (5 O), In at 2.12 Å (5 O), In at 2.12 Å (5 O), In at 2.52 Å (6 O)", "from_the_defect_Å": 2.74, "in_the_perfect_film": "In at 2.08 Å (5 O), In at 2.16 Å (6 O), In at 2.17 Å (6 O), In at 2.50 Å (6 O)", "moved_from_there_Å": 0.19, "in_the_perfect_film_in_r²SCAN": {"C_Q_MHz": -2.54, "η": 0.42}, "C_Q_MHz": {"r²SCAN": 2.88, "LAK": 2.77, "HSE06": 2.96}, "η": {"r²SCAN": 0.79, "LAK": 0.81, "HSE06": 0.79}}, {"nucleus": "¹¹⁵In of atom 16", "is": "the most changed metal within 4 Å", "neighbours": "O at 2.08, 2.08, 2.10, 2.12 and 2.19 Å; nearest metal Ga at 3.01 Å", "from_the_defect_Å": 2.25, "in_the_perfect_film": "O at 2.11, 2.13, 2.13, 2.14, 2.16 and 2.29 Å; nearest metal Ga at 3.04 Å", "moved_from_there_Å": 0.14, "in_the_perfect_film_in_r²SCAN": {"C_Q_MHz": -122, "η": 0.54}, "C_Q_MHz": {"r²SCAN": 228, "LAK": 225, "HSE06": 243}, "η": {"r²SCAN": 0.53, "LAK": 0.53, "HSE06": 0.53}}], "other_atoms_within_4_Å": {"columns": "the atom (and its neighbours), its distance from the defect in Å, C_Q in MHz in the perfect film in r²SCAN, the same here in r²SCAN, LAK and HSE06, and η here in r²SCAN", "rows": ["O 142 (InGaZn2) 2.36 -2.48 3.50 3.38 3.64 0.90", "In 28 (5 O, was 6 O) 2.36 213 -282 -279 -298 0.53", "In 37 (5 O, was 6 O) 2.42 -157 261 256 279 0.86", "O 132 (In3, was In3Zn) 2.56 3.18 5.40 4.88 5.73 0.24", "Zn 64 (5 O) 2.70 -19.0 -26.3 -26.8 -27.3 0.33", "O 139 (In3Zn) 2.80 -3.45 -3.86 -3.70 -4.05 0.36", "O 108 (In3) 2.87 3.97 4.01 3.70 4.24 0.70", "O 112 (In3, was In3Ga) 2.91 -1.97 4.82 4.46 5.14 0.47", "O 168 (In2Zn) 3.29 4.59 4.59 4.31 4.82 0.06", "O 147 (InGa2) 3.46 4.29 5.16 4.81 5.37 0.58", "O 72 (In2GaZn) 3.49 1.00 -1.29 1.17 -1.43 0.89", "O 128 (In3Ga) 3.51 -3.58 -2.13 -2.09 -2.16 0.92", "O 97 (In4) 3.56 0.93 -0.76 -0.68 -0.87 0.53", "O 155 (In3) 3.60 4.91 5.31 4.96 5.59 0.74", "Ga 54 (4 O) 3.63 -12.9 -10.0 -10.0 -10.3 0.57", "O 131 (InGaZn2) 3.65 3.13 -2.62 -2.45 -2.79 0.59", "In 9 (5 O) 3.71 109 202 202 213 0.89", "In 26 (6 O) 3.72 183 217 214 227 0.41", "In 20 (5 O) 3.78 369 292 290 308 0.27", "Ga 51 (5 O) 3.87 -25.0 -11.8 -11.8 -12.2 0.58", "In 0 (6 O) 3.98 -170 -214 -213 -226 0.40"]}, "run_times": ["r²SCAN ground state, with core levels and field gradients, in VASP, 2 runs (173 to 174 atoms): 672 to 924 s each on 16 vCPUs (AMD EPYC, Intel Xeon).", "LAK ground state, with core levels and field gradients, in VASP (173 atoms): 1,179 s on 16 vCPUs (AMD EPYC).", "HSE06 ground state, with core levels and field gradients, in VASP (173 atoms): 2,671 s on 16 vCPUs (Intel Xeon)."]}